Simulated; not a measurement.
{"formula": "Zr2Zn3", "space_group": "P4/mbm", "property": "optical response and colour of a metal", "method": {"name": "r²SCAN", "program": "dft", "known_error": "In our tests on 21 metals, its reflectance near 633 nm missed the measured one by 4 percentage points in the median, but by 19 to 28 in copper, TiN and AuAl₂, and in an earlier test by 38 in VN."}, "notes": ["The spectrum is that of independent particles, without local fields or spin–orbit coupling. The free electrons' damping isn't calculated, but taken as 0.1 eV. The transitions between bands are smeared by 0.1 eV, and their lifetimes, which would smooth peaks and dips, are left out.", "A reflectance is a flat surface's at normal incidence, and the colour is that of its mirror reflection in daylight. They and ε are means over polarisations. The film is free-standing and has that mean ε, and the sunlight is AM1.5G. The sphere is far smaller than the wavelength, and a value for a range is a mean over photon energy.", "The lowest plasmon is taken as the first energy at which ε₁ rises through zero with an ε₂ under 2, or under 5 if that zero is sharp. The strongest peak of energy loss can lie far higher. Over 8 eV ε₁ often grazes zero, so the plasmon can be many eV wide, and another zero could have counted. Its energy hasn't been tested against measurement."], "values": {"unscreened_plasma_energy_of_free_electrons_eV": 1.99, "least_unscreened_plasma_energy_over_polarisations_eV": 1.72, "polarisation_of_plasmon_and_onset": "along c", "lowest_plasmon_eV": 14.84, "interband_onset_eV": null, "reflectance_percent": {"450 nm": 50, "550 nm": 61, "633 nm": 58, "650 nm": 58}, "permittivity_at_633_nm": {"ε1": -2.0, "ε2": 26}, "interband_ε2": {"0.5 eV": 69, "0.75 eV": 41, "1 eV": 41, "1.25 eV": 37, "1.5 eV": 35, "2 eV": 26, "3 eV": 11, "5 eV": 8.8}, "plasmonic_quality_−ε1/ε2_at_633_nm": 0.08, "colour_CIELAB": {"L*": 82, "a*": -5, "b*": 9, "C*": 10}, "sunlight_absorbed_by_an_opaque_piece_percent": 41, "daylight_through_a_10_nm_film_percent": 20, "width_of_hyperbolic_range_eV": 0.0, "absorption_of_a_small_sphere_in_water_um2_per_um3": {"400 to 700 nm": 17, "700 to 1350 nm": 4.2}, "mean_interband_ε2_from_800_to_2500_nm": 42}, "structure": {"cell": {"a": 6.519, "c": 4.181}, "sites": [["Zr", "4g", 0.1708, 0.6708, 0], ["Zn", "2b", 0, 0, 0.5], ["Zn", "4h", 0.3665, 0.8665, 0.5]], "relaxed_in": "r²SCAN", "starting_structure": "a calculated one from the Alexandria database"}, "ground_state": {"method": "r²SCAN", "program": "dft", "energy_above_hull_meV_per_atom": 29, "magnetic_order": "none"}, "notes_on_the_results": {"notes": ["The free electrons' plasma energy is 1.99 eV (1.7 across c and 2.4 along c). The plasmon is given for light polarised along c, where the crystal conducts best. That polarisation's ε₁ first rises through zero at 0.24 eV, but with an ε₂ of 114 that is too damped to count as a plasmon. The lowest zero that is sharp, or has little loss, is the plasmon at 14.84 eV.", "Up to 8 eV, the mean ε₂ of the transitions between bands has local peaks of 9.5 at 4.8 eV and 9.6 at 6.0 eV. For light polarised along c, the ε₂ of the transitions between bands is already over 1 at 0.3 eV, the lowest energy that is looked at, so no onset is given. A clear window, in which it stays under 1 just above the plasmon, is looked for only where the plasmon lies under 5 eV.", "At 633 nm, by axis, ε is −4.1 + 30i across c and 2.1 + 18i along c. Depending on the polarisation, it reflects 63% across c and 50% along c, a contrast of 13 points.", "Between 0.5 and 5 eV, a small sphere of it in water absorbs with its most prominent peak at 3.80 eV, where its cross-section for each volume is 46 μm² per μm³ and ε is −1.4 + 6.6i for the polarisation that absorbs most. The sphere's plasmon needs ε₁ near −3.5 and a small ε₂.", "From 2.78 eV to 3.98 eV, ε₁ is negative for one polarisation and positive for another, and that is the widest of several such stretches. But to count as hyperbolic it has to be larger in size than ε₂ in both, and no such range is 0.05 eV wide. Within that stretch it comes nearest at 3.64 eV, where ε is −2.5 + 7.8i across c and 3.5 + 9.1i along c."]}, "run_times": {"this_property": ["r²SCAN single point with independent-particle optics (10 atoms, 350 k-points, 175-point k-mesh for the optics, 134 bands, k·p interpolation between the k-points): 59 s on 4 vCPUs (AMD EPYC)."]}}